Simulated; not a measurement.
{"formula": "Mg3RuGa2", "space_group": "Immm", "property": "relaxed structure and formation energy", "method": {"name": "r²SCAN", "program": "dft", "known_error": "On alloys and other crystals with few anions or none in our tests, it missed measured formation enthalpies by 0.05 eV per atom and volumes by 1.5% on average. Its competing phases and elements may have used any of our builds. Put on one zero, their energies agreed within 0.13 meV per atom in nine of ten, but about one magnetic run in fifty ended in another state."}, "notes": ["A learned potential took the relaxation's first steps, and DFT finished it. No distortion of lower symmetry was looked for, except any that an order of spins or orbitals brings, so the crystal may be unstable against one.", "The hull is built from a list of measured and predicted phases of these elements, in the same method. Most of those were relaxed by a learned potential and then loosely by DFT, which in a few left the potential's cell as it was.", "In our tests the cohesive energies of 22 transition metals missed by 0.4 eV per atom on average, and a compound carries its elements' errors in proportion.", "The states at the Fermi level are averaged over about 0.1 eV.", "A label such as Mg1 counts that element's sites, in the structure's order.", "The formation energy is relative to hcp Mg, hcp Ru and α-Ga.", "Our list of phases has no other structure of this formula, so none was compared."], "values": {"formation_energy_eV_per_atom": -0.211, "energy_above_hull_meV_per_atom": 37, "cohesive_energy_eV_per_atom": 3.06, "band_gap_eV": 0.0, "states_at_fermi_level_per_eV_per_atom": 0.35, "unenhanced_sommerfeld_coefficient_mJ_per_K2_per_mol_of_atoms": 0.82, "density_g_per_cm3": 4.9, "volume_Å3_per_atom": 17.7, "magnetic_order": "none", "dimensions_of_bonding": 3, "is_polar": false, "nearest_neighbours_Å": {"Ru–Ga": 2.52, "Mg–Ru": 2.73, "Mg–Ga": 2.78}, "neighbours": {"Mg1": "4 Ru at 2.73 Å, 4 Ga at 2.91 Å and 6 Mg (4 at 3.17 and 2 at 3.27 Å)", "Mg2": "5 Ga (1 at 2.78 and 4 at 2.85 Å) and 8 Mg (2 at 3.17, 2 at 3.27 and 4 at 3.37 Å)", "Ru": "4 Ga at 2.52 Å and 4 Mg at 2.73 Å", "Ga": "2 Ru at 2.52 Å (81° apart) and 7 Mg (1 at 2.78, 4 at 2.85 and 2 at 2.91 Å)"}, "shortest_distances_of_other_pairs_Å": {"Ru–Ru": 3.27, "Ga–Ga": 3.27}, "lowest_mixture_of_other_formulas": [{"formula": "MgRuGa2", "space_group": "P2_1/c", "share_of_atoms": 0.667, "formation_energy_eV_per_atom": -0.373, "structure_is_by_analogy": true}, {"formula": "Mg", "share_of_atoms": 0.333}], "energy_above_that_mixture_meV_per_atom": 37}, "structure": {"cell": {"a": 3.275, "b": 4.374, "c": 14.832}, "sites": [["Mg", "2a", 0, 0, 0], ["Mg", "4j", 0.5, 0, 0.1832], ["Ru", "2c", 0.5, 0.5, 0], ["Ga", "4j", 0.5, 0, 0.371]], "relaxed_in": "r²SCAN", "before_relaxation": {"source": "a calculated one from the Alexandria database", "space_group": "Immm", "cell": {"a": 3.288, "b": 4.41, "c": 15.012}, "sites": [["Mg", "2a", 0, 0, 0], ["Mg", "4j", 0.5, 0, 0.1845], ["Ru", "2c", 0.5, 0.5, 0], ["Ga", "4j", 0.5, 0, 0.3704]]}}, "notes_on_the_results": {"notes": ["The relaxed crystal is itself among the listed phases, one from Alexandria.", "No lower state came from starting with parallel or opposed spins."]}, "run_times": {"relaxation_and_ground_state": ["The learned potential PET-MAD, first guess at the structure, which DFT may not use (6 atoms): 12 s on 4 vCPUs (AMD EPYC).", "r²SCAN single point, 8 runs: from 7 s (6 atoms, 336 k-points, light settings) to 20 s (12 atoms, 168 k-points, spin-polarised, light settings) on 4 vCPUs (AMD EPYC), summing to 97 s.", "r²SCAN single point, 3 runs (12 atoms, spin-polarised, light settings): from 10 s to 11 s (both of those: 240 k-points) on 16 vCPUs (AMD EPYC), summing to 31 s.", "r²SCAN relaxation (6 atoms, 400 k-points, 7 steps): 17 s on 4 vCPUs (AMD EPYC).", "r²SCAN relaxation (6 atoms, 972 k-points, 4 steps): 11 s on 16 vCPUs (AMD EPYC).", "r²SCAN single point with band energies (6 atoms, 405 k-points, bands at 340 k-points): 6 s on 16 vCPUs (AMD EPYC).", "Together these used 21 vCPU-minutes."]}}